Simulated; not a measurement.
{"formula": "InGa2CrS6", "space_group": "C2/c", "property": "orbital make-up of the electronic states", "method": {"name": "r²SCAN, with Löwdin's projections of the states", "program": "our DFT code", "known_error": "In our tests on 61 crystals, our DFT code and VASP agreed within 0.05 eV on a centre and 1 point on a share nine times in ten, but another choice of orbitals often changes a share by 10 to 60% of itself, and typically moves a centre by 0.1 eV, or by 0.3 for an early metal's d and 0.7 for a metal's p."}, "notes": ["Our DFT code projects the states on free atoms' orbitals, made orthogonal by Löwdin's method, and our own script averages over energy, so counts and shares are approximate.", "A shell's centre is the mean energy of the middle 80% of its filled states, over all its element's atoms, and its marks are the means around their 10% and 90% points. Its count includes its share of the bonds, so a formally empty shell has one too.", "Energies are from the valence-band top, and states are counted down to −17 eV. A shell may have gaps between its marks, so its centre is a mean and needn't be a level. Weight in a distant band can pull a mark far out, and the centre too.", "The shares of the highest filled and the lowest empty state are means over any states that are degenerate with them. Those within 0.3 eV can differ, since a flatter band nearby can outweigh that state.", "The rest of the states lies in shells that aren't named, such as most elements' outer s, or in no orbital, as between the atoms. Most metals' empty p shells aren't projected on, so their neighbours' counts and shares take in part of that weight.", "These states are calculated without spin–orbit coupling, which would split In 5p.", "The remaining notes are on the crystal's structure and ground state.", "r²SCAN can choose the wrong magnetic order, or give one to a crystal that really has none."], "caution": "The crystal's structure or ground state is in some doubt; see the notes after the results.", "structure": {"cell": {"a": 11.912, "b": 10.943, "c": 6.369, "beta": 101.62}, "sites": [["In", "4e", 0, 0.2309, 0.25], ["Ga", "8f", 0.191, 0.0947, 0.8001], ["Cr", "4e", 0, 0.5887, 0.25], ["S", "8f", 0.1086, 0.4201, 0.1161], ["S", "8f", 0.1262, 0.2677, 0.6232], ["S", "8f", 0.132, 0.0765, 0.1128]], "relaxed_in": "r²SCAN", "starting_structure": "a calculated one from the Alexandria database"}, "values": {"filled_shells": {"In 5s": {"electrons_per_atom": 0.9, "centre_eV": -6.42, "lower_mark_eV": -13.1, "upper_mark_eV": -3.0}, "In 5p": {"electrons_per_atom": 1.5, "centre_eV": null, "lower_mark_eV": null, "upper_mark_eV": -2.0}, "Ga 4s": {"electrons_per_atom": 0.9, "centre_eV": -7.96, "lower_mark_eV": -13.5, "upper_mark_eV": -4.3}, "Ga 4p": {"electrons_per_atom": 1.7, "centre_eV": null, "lower_mark_eV": null, "upper_mark_eV": -2.0}, "Cr 3d": {"electrons_per_atom": 4.6, "centre_eV": -2.21, "lower_mark_eV": -4.9, "upper_mark_eV": -0.9}, "S 3p": {"electrons_per_atom": 4.7, "centre_eV": -2.66, "lower_mark_eV": -5.6, "upper_mark_eV": -0.6}}, "shares_within_0.3_eV_of_the_valence_band_top_percent": {"S 3p": 91, "Cr 3d": 4, "Ga 4p": 1, "the rest": 2}, "shares_within_0.3_eV_of_the_conduction_band_bottom_percent": {"Cr 3d": 55, "S 3p": 23, "Ga 4p": 5, "Ga 4s": 3, "In 5s": 1, "In 5p": 1, "the rest": 13}, "shares_of_the_highest_filled_state_percent": {"S 3p": 96, "Cr 3d": 2, "the rest": 2}, "shares_of_the_lowest_empty_state_percent": {"Cr 3d": 59, "S 3p": 18, "Ga 4p": 5, "Ga 4s": 3, "In 5s": 1, "the rest": 14}}, "ground_state": {"method": "r²SCAN", "program": "our DFT code", "energy_above_hull_meV_per_atom": 48, "magnetic_order": "antiferromagnetic"}, "notes_on_the_results": {"notes": ["Part of In 5p lies far down, among the s bands, which pull its lower mark down to −13.2 eV, and can pull its centre too, which comes out at −6.42 eV, so neither is given as a value.", "Part of Ga 4p lies far down, among the s bands, which pull its lower mark down to −13.0 eV, and can pull its centre too, which comes out at −6.32 eV, so neither is given as a value.", "The remaining notes are on the crystal's structure and ground state.", "Without a U, the gap in r²SCAN of a compound with moments on an open d shell can be several times too narrow."]}, "run_times": {"this_property": ["Our DFT code, r²SCAN single point with density of states (40 atoms, 48 k-points, 252-point k-mesh for the density of states, spin-polarised): 8.7 min on 16 vCPUs (AMD EPYC)."]}}